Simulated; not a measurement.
{"series": "As in place of Si at the grain boundaries of TiSi2 (C54)", "what_changes": "the boundary", "about": "These values are gathered from the members' own records, and the series may have further members that aren't given here. A pair of members is compared in the methods that have both. The methods disagree on it if two put it in opposite orders, each by more than any stated margin, and it's otherwise too close to tell if one is within that margin. Signs are counted likewise. A percentage is null where the mean size is within the margin. Agreement between methods doesn't show that they're right.", "quantities": [{"quantity": "segregation energy, in eV: the guest's lowest form at the boundary less its lowest in the bulk, so negative where it's bound", "methods_and_checks": ["r²SCAN relaxations, from a learned potential's search, with the other methods as single points on those structures, scaled to their own lattices. They're at 0 K, with one guest in a small periodic cell. A guest is kept to its named sort of site, in the bulk too, though it may prefer another. In our tests on 6 cases in conducting compounds, twice the area moved the lowest segregation energy by 0.03 eV on average (3% of the mean size, and at most 0.05 eV), and the change in the work of separation by 0.02 eV on average (2% of the mean size, and at most 0.03 eV). Harder searches on other potentials found a form over 0.05 eV lower, in the bulk or at the boundary, in 1 of 20 random cases, and on the faces in 1 of 20. The wider cells were of NiAl, RuAl and TiN, the searches were in those, ZrN and TaN, and neither had a silicide or an antisite. Too few measurements could be compared to pass or fail our segregation energies in conducting compounds. Against the only one, a loosely measured free energy in NiAl, r²SCAN bound the guest too strongly, by 438% of the measured size."], "members": [{"member": "(011) twin boundary", "r²SCAN": -0.01, "PBEsol": -0.01, "RPBE": -0.02}, {"member": "(101) twin boundary", "r²SCAN": 0.19, "PBEsol": 0.17, "RPBE": 0.16}, {"member": "(131) twin boundary", "r²SCAN": -0.02, "PBEsol": -0.03, "RPBE": -0.04}, {"member": "(113) twin boundary", "r²SCAN": -0.2, "PBEsol": -0.15, "RPBE": -0.21}], "agreement": {"margin": 0.05, "all methods": {"on_each_member's_sign": {"agree": 2, "disagree": 0, "too_close_to_tell": 2}, "on_each_pair's_order": {"agree": 5, "disagree": 0, "too_close_to_tell": 1}}, "PBEsol against r²SCAN": {"on_each_member's_sign": {"agree": 2, "disagree": 0, "too_close_to_tell": 2}, "on_each_pair's_order": {"agree": 5, "disagree": 0, "too_close_to_tell": 1}, "mean_difference": 0.005, "mean_absolute_difference_as_percent_of_the_mean_size": 19.0, "mean_absolute_difference_in_changes_between_members_as_percent_of_their_mean_size": 18.6}, "RPBE against r²SCAN": {"on_each_member's_sign": {"agree": 2, "disagree": 0, "too_close_to_tell": 2}, "on_each_pair's_order": {"agree": 5, "disagree": 0, "too_close_to_tell": 1}, "mean_difference": -0.0175, "mean_absolute_difference_as_percent_of_the_mean_size": 16.7, "mean_absolute_difference_in_changes_between_members_as_percent_of_their_mean_size": 5.9}}}, {"quantity": "change in the ideal work of separation, in eV for each guest, when the boundary is parted into two free faces, with the guest in its lowest form on or just under either face", "methods_and_checks": ["r²SCAN relaxations, from a learned potential's search, with the other methods as single points on those structures, scaled to their own lattices. They're at 0 K, with one guest in a small periodic cell. A guest is kept to its named sort of site, in the bulk too, though it may prefer another. In our tests on 6 cases in conducting compounds, twice the area moved the lowest segregation energy by 0.03 eV on average (3% of the mean size, and at most 0.05 eV), and the change in the work of separation by 0.02 eV on average (2% of the mean size, and at most 0.03 eV). Harder searches on other potentials found a form over 0.05 eV lower, in the bulk or at the boundary, in 1 of 20 random cases, and on the faces in 1 of 20. The wider cells were of NiAl, RuAl and TiN, the searches were in those, ZrN and TaN, and neither had a silicide or an antisite. Too few measurements could be compared to pass or fail our changes to cohesion in conducting compounds. r²SCAN had the right sign for 0 of 2 guests that mechanical tests find to strengthen NiAl's boundaries, or for 2 of 2 with the guest left where the cut finds it. No other compound was checked."], "members": [{"member": "(011) twin boundary", "r²SCAN": -1.04, "PBEsol": -1.15, "RPBE": -1.06}, {"member": "(101) twin boundary", "note": "The host's moves on the faces count from a stored cell, which moves by up to 0.6 Å with no guest. In r²SCAN, on the faces, the cell without the guest is magnetic, which may be an artefact.", "r²SCAN": -1.13, "PBEsol": -0.79, "RPBE": -1.03}, {"member": "(131) twin boundary", "r²SCAN": -0.79, "PBEsol": -0.71, "RPBE": -0.77}, {"member": "(113) twin boundary", "note": "A form that counts on the faces moves three or more of the host's atoms by over 0.6 Å in this narrow cell, so its energy may depend on the coverage. So its faces are metastable, and the value of a guest that disturbs them is unsure by up to about 0.5 eV. ", "r²SCAN": -1.03, "PBEsol": -0.97, "RPBE": -0.97}], "agreement": {"margin": 0.05, "all methods": {"on_each_member's_sign": {"agree": 4, "disagree": 0}, "on_each_pair's_order": {"agree": 3, "disagree": 2, "too_close_to_tell": 1}}, "PBEsol against r²SCAN": {"on_each_member's_sign": {"agree": 4, "disagree": 0}, "on_each_pair's_order": {"agree": 3, "disagree": 2, "too_close_to_tell": 1}, "mean_difference": 0.0925, "mean_absolute_difference_as_percent_of_the_mean_size": 14.8, "mean_absolute_difference_in_changes_between_members_as_percent_of_their_mean_size": 133.0}, "RPBE against r²SCAN": {"on_each_member's_sign": {"agree": 4, "disagree": 0}, "on_each_pair's_order": {"agree": 4, "disagree": 0, "too_close_to_tell": 2}, "mean_difference": 0.04, "mean_absolute_difference_as_percent_of_the_mean_size": 5.0, "mean_absolute_difference_in_changes_between_members_as_percent_of_their_mean_size": 38.8}}}]}